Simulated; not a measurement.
{"step": "Nb(CH3)Cl2* → Nb(CH3)Cl* + Cl*", "face": "NbSi₂(10-12)", "about": "Part of a network of reactions for the thermal atomic layer deposition of NbSi2 on itself. The slab was cut from the crystal at rev-vdW-DF2's lattice (a = 4.810, c = 6.607 Å), and is 7.6 Å thick, with its lowest 52% of atoms held and Si outermost. In rev-vdW-DF2 it had the lowest surface energy, by only 1 to 3%, of 24 endings of 6 low-index faces that aren't polar, each in its smallest cell, at chemical potentials midway between those of the film's equilibria with its two neighbouring solids. In rev-vdW-DF2's tests of this slab with Cl, CO and an adatom, a finer k-mesh than the energies' moved an energy of adsorption by up to 0.006 eV (0.5%), a wider cell (where the site was the same) by 0.01 eV (1.0%), and more held layers by 0.03 eV (2.5%), where the percentages are of those energies' mean size.", "method": "Plane-wave PAW DFT in our DFT code. rev-vdW-DF2 made the structures and vibrations, from starts that learned potentials proposed, and r²SCAN+rVV10, optB88-vdW and RPBE are single points on those structures. optB88-vdW is close kin to rev-vdW-DF2, so their agreement shows little, and RPBE has no dispersion, so it binds large fragments too weakly. A star marks what is adsorbed. Each fragment is alone in its cell on a clean face, where a film that grows is crowded and rough. Energies are electronic, with no zero-point energy unless they say so. The slab is Nb27Si60, with its lowest 45 atoms held, in a cell of 1.53 nm² by 25 Å, with a dipole correction. Its k-mesh is 2×2 shifted for structures and 3×3 shifted for energies, which are extrapolated from a Gaussian smearing of 0.2 eV. Each energy had a search for lower electronic states. rev-vdW-DF2's also tested for a magnet, and the other methods have spin only where it found one. Wavenumbers are with the slab held still, so by the reduced mass the stretch of a bond to one of its atoms is too low, by up to about half where that atom is much the lighter. Reactants and products are each at their lowest found, and apart, from runs that aren't among those timed here. Atoms count as bonded within 1.22 times the sum of their covalent radii plus 0.1 Å, and hollows of different stacking aren't told apart.", "search": "The learned potential PET-MAD began 18 scans and 40 guesses with the bonds half made, and refined the lowest, which it also tried at 24 other places. Another learned potential climbed from 32 copies of the lowest tops. DFT tried 4 of the lowest paths, and a lower one may exist. Moves between sites and conformers are taken to be faster than the step. One calculator jumped between all these structures, which is the likely cause of any warning on its trajectory's energy.", "known_errors": ["Against 15 barriers of small molecules on Ru, Rh, Ir and NiAl, derived from measurements (three are those of functionals that match molecular beams, one of them RPBE), the mean absolute error was 0.41 eV (46% of the mean size) in rev-vdW-DF2, 0.50 (55%) in r²SCAN+rVV10, 0.35 (39%) in optB88-vdW and 0.16 (18%) in RPBE. On average rev-vdW-DF2 put the 7 from the gas 0.56 eV (77%) too low, the 5 splittings on the surface 0.29 eV (31%) too low and the 3 recombinations 0.28 eV (22%) too high. In rev-vdW-DF2, 29 differences between them of over 0.2 eV (0.87 on average) were 58% off, and 86% had the right sign. So rev-vdW-DF2 missed our pass mark (0.2 eV and 25%, with differences under 50% off and 85% right in sign). RPBE met it. Trends between faces are barely tested. No measured case had a halogen, a precursor or a large ligand, or was on Mo or a silicide.", "In all 26 whole reactions that were checked against tabulated enthalpies (of metal halides, carbonyls and RuO₄), all four methods put the way from the gaseous precursor to the film too far uphill, by a mean 1.6 to 1.9 eV a molecule (47% to 57% of the mean size). Their spread doesn't show this error, and how it's shared among the steps is unknown.", "A random 162 steps were searched again on PET-MAD alone, about three times as hard and from another seed. In rev-vdW-DF2 its top was over 0.1 eV lower (about 14% of a typical barrier) in 24, and that much higher in 11. Only 10 of the lower ones were converged saddles that lead to the products, and those were at most 0.5 eV lower.", "As a test of the program alone, VASP made r²SCAN+rVV10 single points on the same structures for 1099 steps of smaller fragments without spin. Its barriers differed from our DFT code's by a mean 0.004 eV (0.6% of their mean size), and by at most 0.03."], "outcome": "The top is a saddle that was converged on DFT's forces, with a negative curvature along its mode. DFT relaxations from its two sides gave the structures before and after it. Those could stop at 0.05 eV/Å, so either may be a shelf and no true minimum.", "top_above_the_reactants_eV": {"rev-vdW-DF2": 0.52, "r²SCAN+rVV10": 0.71, "optB88-vdW": 0.55, "RPBE": 0.46, "range": "0.25 eV, 45% of their mean size (0.19 eV without RPBE)"}, "reaction_energy_eV": {"rev-vdW-DF2": -0.02, "r²SCAN+rVV10": 0.04, "optB88-vdW": 0.04, "RPBE": -0.12, "range": "0.16 eV, of values near zero (0.06 eV without RPBE)", "signs": "differ, but only by RPBE's"}, "rates": {"about": "By transition-state theory, at kT/h over the highest in free energy of the top and the two sides, with no tunnelling, diffusion or count of equivalent paths. Where two fragments meet, a constant is per site, and is to be multiplied by both coverages. The adsorbate's atoms vibrate harmonically on a rigid slab, with imaginary modes and those under 50 cm⁻¹ raised to that, which understates the entropy of what is loosely bound.", "°C": [200, 300, 400], "forward": {"rev-vdW-DF2_zero_point_change_to_the_top_eV": -0.02, "rev-vdW-DF2_prefactor_over_the_top_at_300_°C_per_s": "8.2e+12", "log10_rate_constant_per_s": {"rev-vdW-DF2": [7.5, 8.5, 9.2], "r²SCAN+rVV10": [5.5, 6.9, 7.8], "optB88-vdW": [7.3, 8.3, 9.0], "RPBE": [8.2, 9.1, 9.7], "range": [2.7, 2.2, 1.9], "range_without_RPBE": [2.0, 1.6, 1.4]}}, "backward": {"rev-vdW-DF2_zero_point_change_to_the_top_eV": -0.01, "rev-vdW-DF2_prefactor_over_the_top_at_300_°C_per_s": "5.3e+12", "log10_rate_constant_per_s": {"rev-vdW-DF2": [7.1, 8.1, 8.8], "r²SCAN+rVV10": [5.7, 6.9, 7.8], "optB88-vdW": [7.5, 8.4, 9.1], "RPBE": [6.7, 7.8, 8.5], "range": [1.8, 1.5, 1.3], "range_without_RPBE": [1.8, 1.5, 1.3]}}}, "in_rev-vdW-DF2": {"apart": {"Nb(CH3)Cl2*": "Nb to 2 Nb and 4 Si; C to 1 Nb; H to 1 Nb; Cl to 1 Nb", "Nb(CH3)Cl*": "Nb to 2 Nb and 4 Si; C to 1 Nb; H to 1 Nb", "Cl*": "Cl to 1 Nb and 1 Si"}, "along_the_path": {"before": {"eV_against_the_top_on_the_structures_mesh": -0.53, "parting_Nb1–Cl7_Å": 2.51, "bonded": "Nb to 2 Nb and 4 Si; C to 1 Nb; H to 1 Nb; Cl to 1 Nb"}, "top": {"eV_against_the_top_on_the_structures_mesh": 0.0, "parting_Nb1–Cl7_Å": 3.41, "bonded": "Nb to 2 Nb and 4 Si; C to 1 Nb; H to 1 Nb; Cl to 1 Nb"}, "after": {"eV_against_the_top_on_the_structures_mesh": -0.48, "parting_Nb1–Cl7_Å": 4.33, "bonded": "Nb to 2 Nb and 4 Si; C to 1 Nb; H to 1 Nb; Cl to 1 Nb and 1 Si"}}, "at_the_top": {"bonds_to_the_slab_Å": {"Nb1–Si(s)": [2.58, 2.62, 2.63, 2.85], "Nb1–Nb(s)": [2.98, 3.35], "C2–Nb(s)": [2.62], "H3–Nb(s)": [2.27], "Cl7–Nb(s)": [2.52]}, "own_bonds_Å": {"Nb1–C2": 2.24, "C2–H3": 1.12, "C2–H4": 1.11, "C2–H5": 1.1, "Nb1–Cl6": 2.34}, "bader_charge_e": -0.31, "bader_charges_e": {"Nb1": 1.3, "C2": -0.47, "H3": -0.03, "H4": 0.03, "H5": 0.03, "Cl6": -0.57, "Cl7": -0.61}, "work_function_eV": {"clean": 4.98, "with_it": 5.16}, "d_band_centre_of_the_bonded_atoms_when_clean_eV": 0.64, "largest_move_of_a_slab_atom_Å": 0.19, "wavenumbers_cm-1": "97i 52 61 81 112 137 170 178 237 244 288 363 434 596 663 1209 1316 1381 2713 2911 2994", "structure_Å": "Nb1 0.00 0.00 1.04; C2 0.37 2.01 1.95; H3 0.46 3.06 1.53; H4 -0.54 2.07 2.58; H5 1.26 1.88 2.57; Cl6 0.61 -1.26 2.92; Cl7 -3.16 -1.00 1.84; Si(s) -0.28 -0.16 -1.55; Nb(s) 0.51 2.41 -0.64; Nb(s) -2.68 -1.14 -0.62; Si(s) 1.56 -1.72 -0.62; Si(s) 2.31 0.60 -0.06; Si(s) -1.94 1.34 -0.02"}}, "doubts": ["Some of these results are doubtful; see the notes after them."], "notes_on_the_results": {"doubts": ["Nb(CH3)Cl2* moves distant atoms of the slab by up to 0.93 Å, so its energy may include a change of the face itself."]}, "run_times": ["a search for a fragment's poses with the learned potential PET-MAD (94 atoms): 1,462 s on 16 vCPUs (Intel Xeon).", "a search for a step's saddles with the learned potential PET-MAD (94 atoms): 516 s on 16 vCPUs (AMD EPYC).", "rev-vdW-DF2 search for a saddle and its ends in our DFT code, with the learned potential PET-MAD choosing the steps, 2 runs (94 atoms): 383 to 998 s each on 16 vCPUs (AMD EPYC).", "rev-vdW-DF2 relaxation of a slab in our DFT code (87 atoms): 33 s on 16 vCPUs (AMD EPYC).", "rev-vdW-DF2 single point on a slab in our DFT code, with a search for lower electronic states, 3 runs (87 to 94 atoms): 16 to 280 s each on 16 vCPUs (AMD EPYC, Intel Xeon).", "r²SCAN+rVV10 single point on a slab in our DFT code, with a search for lower electronic states, 2 runs (87 to 94 atoms): 89 to 169 s each on 16 vCPUs (AMD EPYC).", "optB88-vdW single point on a slab in our DFT code, with a search for lower electronic states, 2 runs (87 to 94 atoms): 48 to 86 s each on 16 vCPUs (AMD EPYC, Intel Xeon).", "RPBE single point on a slab in our DFT code, with a search for lower electronic states, 2 runs (87 to 94 atoms): 24 to 64 s each on 16 vCPUs (AMD EPYC, Intel Xeon).", "searches for saddles and their ends with a learned potential, and not DFT (94 atoms): 26 s on one shared H100.", "rev-vdW-DF2 force constants of an adsorbate by finite differences in our DFT code, 2 runs (94 atoms): 540 to 624 s each on 16 vCPUs (AMD EPYC, Intel Xeon)."]}